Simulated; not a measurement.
{"formula": "AgFeP2O7", "space_group": "P2_1/c", "property": "orbital make-up of the electronic states", "method": {"name": "r²SCAN+U (U = 2.5 eV on Fe), with Löwdin's projections of the states", "program": "our DFT code", "known_error": "In our tests on eleven compounds of Cr to Ni, VASP's U, which acts on other orbitals than our DFT code's, gave the d states 1 to 9 points more of the valence edge, in one made the lowest empty state another band's, and moved the d states' centre up by up to 0.4 eV and the anion's p down by up to 0.6 in the five where those were compared, while another choice of orbitals often changes a share by 10 to 60% of itself."}, "notes": ["Our DFT code projects the states on free atoms' orbitals, made orthogonal by Löwdin's method, and our own script averages over energy, so counts and shares are approximate.", "A shell's centre is the mean energy of the middle 80% of its filled states, over all its element's atoms, and its marks are the means around their 10% and 90% points. Its count includes its share of the bonds, so a formally empty shell has one too.", "What a shell has below the lowest energy that is counted, as in the 2s bands of N, O and F, is left out, so its count can be short.", "Energies are from the valence-band top, and states are counted down to −12 eV. A shell may have gaps between its marks, so its centre is a mean and needn't be a level. Weight in a distant band can pull a mark far out, and the centre too.", "The U lowers the filled states of the shell that it acts on and raises the empty ones, so these figures depend on its size.", "The shares of the highest filled and the lowest empty state are means over any states that are degenerate with them. Those within 0.3 eV can differ, since a flatter band nearby can outweigh that state.", "The rest of the states lies in shells that aren't named, such as most elements' outer s, or in no orbital, as between the atoms. Most metals' empty p shells aren't projected on, so their neighbours' counts and shares take in part of that weight.", "The remaining notes are on the crystal's structure and ground state.", "In our tests on oxides, the gap in r²SCAN with a U missed measured ones by 0.5 eV on average, and was about as often too wide as too narrow.", "r²SCAN+U can choose the wrong magnetic order, or give one to a crystal that really has none."], "values": {"filled_shells": {"Ag 4d": {"electrons_per_atom": 9.9, "centre_eV": -0.87, "lower_mark_eV": -2.6, "upper_mark_eV": -0.2}, "Fe 3d": {"electrons_per_atom": 5.6, "centre_eV": -6.42, "lower_mark_eV": -8.3, "upper_mark_eV": -2.6}, "P 3p": {"electrons_per_atom": 1.1, "centre_eV": -6.1, "lower_mark_eV": -9.7, "upper_mark_eV": -3.0}, "O 2p": {"electrons_per_atom": 5.1, "centre_eV": -3.77, "lower_mark_eV": -7.6, "upper_mark_eV": -1.2}}, "shares_within_0.3_eV_of_the_valence_band_top_percent": {"Ag 4d": 67, "O 2p": 28, "Fe 3d": 2, "the rest": 3}, "shares_within_0.3_eV_of_the_conduction_band_bottom_percent": {"Fe 3d": 90, "O 2p": 7, "P 3p": 1, "the rest": 1}, "shares_of_the_highest_filled_state_percent": {"Ag 4d": 63, "O 2p": 33, "Fe 3d": 1, "the rest": 3}, "shares_of_the_lowest_empty_state_percent": {"Fe 3d": 90, "O 2p": 6, "P 3p": 1, "the rest": 3}}, "structure": {"cell": {"a": 7.362, "b": 8.016, "c": 9.606, "beta": 111.85}, "sites": [["Ag", "4e", 0.2009, 0.0259, 0.1841], ["Fe", "4e", 0.2405, 0.008, 0.7478], ["P", "4e", 0.1754, 0.7079, 0.9521], ["P", "4e", 0.4235, 0.2465, 0.0428], ["O", "4e", 0.0366, 0.5843, 0.8456], ["O", "4e", 0.141, 0.6114, 0.3962], ["O", "4e", 0.1879, 0.6973, 0.113], ["O", "4e", 0.311, 0.2094, 0.8785], ["O", "4e", 0.3133, 0.1336, 0.6028], ["O", "4e", 0.3821, 0.6536, 0.9446], ["O", "4e", 0.4887, 0.0892, 0.1393]], "relaxed_in": "r²SCAN+U (U = 2.5 eV on Fe)", "starting_structure": "a measured one from the Crystallography Open Database"}, "ground_state": {"method": "r²SCAN+U", "program": "our DFT code", "energy_above_hull_meV_per_atom": 0, "magnetic_order": "antiferromagnetic"}, "run_times": {"this_property": ["Our DFT code, r²SCAN+U single point with density of states (44 atoms, 36 k-points, 392-point k-mesh for the density of states, spin-polarised): 5.5 min on 16 vCPUs (AMD EPYC)."]}}